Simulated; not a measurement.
{"formula": "ScCoGa3", "space_group": "Pm-3m", "property": "orbital make-up of the electronic states", "method": {"name": "r²SCAN, with Löwdin's projections of the states", "program": "our DFT code", "known_error": "In our tests on 61 crystals, our DFT code and VASP agreed within 0.05 eV on a centre and 1 point on a share nine times in ten, but another choice of orbitals often changes a share by 10 to 60% of itself, and typically moves a centre by 0.1 eV, or by 0.3 for an early metal's d and 0.7 for a metal's p."}, "notes": ["Our DFT code projects the states on free atoms' orbitals, made orthogonal by Löwdin's method, and our own script averages over energy, so counts and shares are approximate.", "A shell's centre is the mean energy of the middle 80% of its filled states, over all its element's atoms, and its marks are the means around their 10% and 90% points. Its count includes its share of the bonds, so a formally empty shell has one too.", "Energies are from the Fermi level, and states are counted down to −12 eV, or −17 for Sc 3d, Ga 4s and Ga 4p. A shell may have gaps between its marks, so its centre is a mean and needn't be a level. Weight in a distant band can pull a mark far out, and the centre too.", "Densities of states are of both spins, and are converged to about 5%, except beside narrow peaks and in dips. Those at the Fermi level are averaged over about 0.1 eV, so beside a steep edge they take in its tail.", "The rest of the states lies in shells that aren't named, such as most elements' outer s, or in no orbital, as between the atoms. Most metals' empty p shells aren't projected on, so their neighbours' counts and shares take in part of that weight.", "The d shell of Sc is wide enough to take in part of the neighbours' states, so its weight in the filled states and at the Fermi level can be too high.", "The remaining notes are on the crystal's structure and ground state.", "r²SCAN puts the magnetic metals Cr, Fe and Co too low in energy beside many of their compounds, so one that has been made can seem unstable, most of all where that element is among its competing phases."], "caution": "The crystal's structure or ground state is in some doubt; see the notes after the results.", "structure": {"cell": {"a": 6.088}, "sites": [["Sc", "3c", 0, 0.5, 0.5], ["Co", "3d", 0.5, 0, 0], ["Ga", "1b", 0.5, 0.5, 0.5], ["Ga", "8g", 0.2149, 0.2149, 0.2149]], "relaxed_in": "r²SCAN", "starting_structure": "a calculated one, made by putting other elements into a structure from the Materials Project or the Crystallography Open Database and relaxing it with the learned potential PET-OMat"}, "values": {"filled_shells": {"Sc 3d": {"electrons_per_atom": 2.1, "centre_eV": -2.49, "lower_mark_eV": -6.5, "upper_mark_eV": -0.5}, "Co 3d": {"electrons_per_atom": 7.9, "centre_eV": -1.92, "lower_mark_eV": -3.5, "upper_mark_eV": -0.8}, "Ga 4s": {"electrons_per_atom": 1.1, "centre_eV": -7.05, "lower_mark_eV": -10.3, "upper_mark_eV": -2.9}, "Ga 4p": {"electrons_per_atom": 2.2, "centre_eV": -3.89, "lower_mark_eV": -8.5, "upper_mark_eV": -1.1}}, "states_at_the_fermi_level_per_eV_per_atom": 0.37, "mean_states_per_eV_per_atom_in_ranges_from_the_fermi_level": {"−1.5 to 0 eV": 0.61, "−0.3 to 0 eV": 0.39, "0 to 0.3 eV": 0.42, "0 to 1.5 eV": 0.42}, "shares_at_the_fermi_level_percent": {"Co 3d": 46, "Ga 4p": 23, "Sc 3d": 21, "Ga 4s": 7, "the rest": 2}, "states_at_the_fermi_level_per_eV_per_atom_of_its_element": {"Sc 3d": 0.39, "Co 3d": 0.86, "Ga 4s": 0.044, "Ga 4p": 0.14}}, "ground_state": {"method": "r²SCAN", "program": "our DFT code", "energy_above_hull_meV_per_atom": 19, "magnetic_order": "ferrimagnetic"}, "notes_on_the_results": {"notes": ["Within 1.5 eV of the Fermi level the density of states, per eV and atom and averaged over about 0.1 eV, is highest (1.22) at the lower end of that range. Within 1.5 eV of the Fermi level it is lowest (0.26) at +1.15 eV.", "The remaining notes are on the crystal's structure and ground state.", "DFT often gives a metal weak moments that the real one lacks, so this one's may not be real.", "In its magnetic order, a distortion strains the crystal by up to 0.4%, which is averaged out in the structure that is given."]}, "run_times": {"this_property": ["Our DFT code, r²SCAN single point with density of states (15 atoms, 6×6×6 k-mesh, 11×11×11 k-mesh for the density of states, spin-polarised): 72 s on 16 vCPUs (AMD EPYC)."]}}